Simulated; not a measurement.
{"formula": "GaAl2Te3", "space_group": "C2/m", "property": "one free layer's structure and bands, and the energy to peel it off the crystal", "method": {"name": "r²SCAN+rVV10, with HSE06 for the gap that is marked so", "program": "dft", "known_error": "In our tests its exfoliation energies lay within the wide scatter of measurements for three crystals and 35% under the one measurement for a fourth, the gaps of 11 monolayers were on average a fifth narrower than tunnelling spectra give on a substrate (which itself narrows them), and the ionisation energies of three dichalcogenides were within 0.15 eV of the usual values on a substrate, so that with the narrow gaps their affinities came out 0.4 to 0.6 eV too large, while wide-gap BN's ionisation energy was 1.5 eV too small. Those tests were all without HSE06."}, "notes": ["Here k is in the reciprocal vectors of the layer's cell.", "The layer's other figures leave out spin–orbit coupling.", "The shortest contact between the crystal's layers is Te–Te.", "The layer was relaxed with about 14 Å of vacuum between its images, keeping its symmetry, and wasn't tested for distortions or unstable vibrations. Its cell is converged to about 0.3% by its stress, with any steps made between relaxations in fixed cells.", "The space group and the ground state are the bulk crystal's, as are the sizes of the errors in the later notes, though their warnings about the method hold for the layer too.", "The remaining notes are on the crystal's structure and ground state.", "The gap in r²SCAN+rVV10 is typically 20 to 30% too narrow, by our tests."], "caution": "Some of these results are doubtful; see the notes after them.", "structure": {"free_layer": {"layer_group_in_its_standard_setting": "c2/m11", "cell": {"a": 4.082, "b": 12.032, "gamma": 99.77}, "columns": ["element", "x", "y", "height_Å"], "atoms": [["Ga", 0.8168, 0.6336, -0.984], ["Ga", 0.1832, 0.3664, 0.984], ["Al", 0.1851, 0.3701, -1.486], ["Al", 0.5517, 0.1035, -0.332], ["Al", 0.4482, 0.8965, 0.332], ["Al", 0.8149, 0.6299, 1.486], ["Te", 0.7321, 0.4642, -2.762], ["Te", 0.0756, 0.1512, -1.994], ["Te", 0.3817, 0.7634, -1.826], ["Te", 0.6183, 0.2366, 1.826], ["Te", 0.9244, 0.8488, 1.994], ["Te", 0.2679, 0.5358, 2.762]], "relaxed_in": "r²SCAN+rVV10"}, "bulk_crystal": {"cell": {"a": 17.83, "b": 4.091, "c": 10.64, "beta": 105.42}, "sites": [["Ga", "4i", 0.1438, 0, 0.4163], ["Al", "4i", 0.2448, 0, 0.2966], ["Al", "4i", 0.4352, 0, 0.9126], ["Te", "4i", 0.1559, 0, 0.0535], ["Te", "4i", 0.1571, 0, 0.673], ["Te", "4i", 0.4546, 0, 0.6713]], "relaxed_in": "r²SCAN+rVV10", "starting_structure": "a calculated one from the Open Quantum Materials Database"}}, "values": {"exfoliation_energy_meV_per_Å2": 13.8, "exfoliation_energy_meV_per_atom": 56, "layer_band_gap_eV": 1.98, "layer_gap_is_direct": true, "layer_valence_top_at": "k = (0, 0.5)", "layer_conduction_bottom_at": "k = (0, 0.5)", "layer_band_gap_hse06_eV": 2.38, "layer_band_gap_with_spin_orbit_eV": 1.93, "layer_ionisation_energy_eV": 5.19, "layer_electron_affinity_eV": 3.21, "layer_magnetic_order": "none", "layer_thickness_between_outermost_nuclei_Å": 5.52, "layer_strain_when_freed_percent": {"least": -0.6, "greatest": -0.2}, "layer_spacing_in_the_crystal_Å": 7.67, "shortest_contact_between_layers_Å": 4.05}, "ground_state": {"method": "r²SCAN+rVV10", "program": "dft", "energy_above_hull_meV_per_atom": 2, "magnetic_order": "none"}, "notes_on_the_results": {"notes": ["Where the edges lie is less sure than the gap, since other valleys may come close.", "In HSE06, by the DFT code, at the same positions and without spin–orbit coupling, the layer's gap is 2.38 eV, direct or nearly so. The crystal's gap in HSE06 is 1.97 eV.", "In the DFT code's r²SCAN+rVV10, the layer's gap is 1.93 eV with spin–orbit coupling and 1.98 eV without."]}, "run_times": {"this_property": ["r²SCAN+rVV10 single point, 2 runs (12 atoms): 19 s (12 k-points, cell with vacuum) and 22 s (48 k-points) on 4 vCPUs (AMD EPYC).", "r²SCAN+rVV10 relaxation in a fixed cell, 3 runs (12 atoms, 12 k-points, cell with vacuum): from 7 s to 13 s (both of those: 5 steps) on 16 vCPUs (AMD EPYC), summing to 33 s.", "r²SCAN+rVV10 relaxation in a fixed cell (12 atoms, 12 k-points, cell with vacuum, 4 steps): 12 s on 16 vCPUs (AMD EPYC).", "r²SCAN+rVV10 single point, 7 runs (12 atoms, 48 k-points): 6 to 9 s each on 16 vCPUs (AMD EPYC), summing to 51 s.", "r²SCAN+rVV10 single point, 4 runs (12 atoms): from 12 s (12 k-points, cell with vacuum) to 18 s (48 k-points) on 4 vCPUs, summing to 61 s.", "r²SCAN+rVV10 single point with band energies, 4 runs (12 atoms, 12 k-points): from 13 s (bands at 36 k-points) to 18 s (bands at 38 k-points) on 16 vCPUs (AMD EPYC), summing to 61 s.", "HSE06 single point with band energies (12 atoms, 12 k-points, bands at 3 k-points, cell with vacuum): 28 s on 32 vCPUs (AMD EPYC).", "HSE06 single point with band energies (12 atoms, 36 k-points, bands at 6 k-points): 26 s on 16 vCPUs (AMD EPYC).", "r²SCAN+rVV10+SOC single point with band energies (12 atoms, 12 k-points, bands at 11 k-points, cell with vacuum): 21 s on 16 vCPUs (AMD EPYC).", "Together these used 76 vCPU-minutes."]}}